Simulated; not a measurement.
{"guest": "N", "face": "θ-CuAl₂(001)", "about": "N on the face and between the atoms under it. That bears on whether it gathers at the face of a growing film of CuAl2, or is buried in it. The face was cut from the crystal with a = 6.04, c = 4.87 Å, with Al outermost.", "coverage": "4 N atoms in the cell, or 5.5 on each nm². One goes under the face while the others stay on their sites.", "method": "Plane-wave PAW DFT in VASP 6.6.1, with its usual datasets at 450 eV. rev-vdW-DF2 made the structures, from the proposals of the learned potential PET-MAD. RPBE, BEEF-vdW and r²SCAN+rVV10 are single points on those, with all lengths scaled to each one's own lattice. The face is an ideal one, in a small cell with no other defect, and energies are electronic unless they say otherwise. The slab is Al48Cu20, 11.9 Å thick with its lowest 24 atoms held, in a cell of 0.73 nm² by 25.7 Å. Its k-mesh is 3×3 for structures and 4×4 shifted for energies, which are extrapolated from a Gaussian smearing of 0.2 eV, and have a dipole correction. The slab's runs have no spin, and each state was tested for a magnet from one start in rev-vdW-DF2. Against rev-vdW-DF2's, lengths are +1.1% in RPBE, +0.4% in BEEF-vdW, -1.1% in r²SCAN+rVV10. A depth is measured from the surface that a ball of radius 4 Å traces as it rolls over the film's nuclei. An atom is on the face where that is negative, shallow down to 2.15 Å, and deep from there to 5 Å.", "search": "PET-MAD relaxed 64 layers on the lone atom's sites, and DFT 3 of them. The layer is the lowest whose atoms all stay apart and on the face. The atom that goes under is PET-MAD's most weakly bound, among those whose removal moves no other by over 0.9 Å, if there are any. PET-MAD relaxed 480 starts of that atom, on the face and under it, and found 72 minima that leave the other atoms on their sites. DFT relaxed the lowest few of each zone, and also started in up to three shallow holes where PET-MAD has no minimum. A zone's state is the lowest that ended there. Any structure in which whole planes of the film had slid was set aside, even if lower, since these values are for the unfaulted film. PET-MAD then tried 96 bands between near minima, and 48 pushes of the atom. A top is the highest saddle that DFT converged on the lowest route that was found between two states, and was followed down on both sides. A route may begin at any site on the face whose depth is less than −0.8 Å, since moves along the face are taken to be easier. A lower state or route may exist, and a hop this near the face needn't have the bulk's barrier. Last, as a test, each buried state with a film atom over 0.6 Å off its clean site was shaken at random, by about 0.08 Å an atom, and relaxed again. One such shake can miss an unstable state.", "known_errors": ["Our check against measurements, mostly quoted ones, had only lone atoms in pure metals, with no halogen and only two on a lattice site. It added the interstitials' zero-point energies. For the deepest H's energy against the enthalpy of solution in the bulk, in 14 cases (H), rev-vdW-DF2 was off by a mean 0.11 eV (24% of their mean size), and by 21% in the changes between them, which met our mark. The first figure is 42% in RPBE, 52% in BEEF-vdW and 23% in r²SCAN+rVV10. For the face's state against the deepest, beside the enthalpy of segregation, in 15 cases (C, S, Si and H), rev-vdW-DF2 was off by a mean 0.29 eV (23% of their mean size), and by 56% in the changes between them, which missed our mark. The first figure is 25% in RPBE, 25% in BEEF-vdW and 30% in r²SCAN+rVV10. Those on a lattice site were off by 0.70 eV (50%) and 0.75 eV (79%), against measurements that we had marked beforehand as weak.", "For the barriers against measured ones, most of which are of diffusion in the bulk and were set beside the inner hop's, in 15 cases (C, H, N and O), rev-vdW-DF2 was off by a mean 0.24 eV (18% of their mean size), and by 34% in the changes between them, which missed our mark. The first figure is 17% in RPBE, 19% in BEEF-vdW and 19% in r²SCAN+rVV10.", "In random samples, the differences between a case's states and tops moved by a mean 0.01 eV (1% of their mean size) and at most 0.10 eV, in 174 cases, with two more k-points each way in rev-vdW-DF2. Lone atoms' formation energies then moved by a mean 0.01 eV (1% of their mean size) and at most 0.14 eV, in 171 cases. The Bader charges' grid wasn't tested.", "Our DFT code, a second code with its own datasets, differed on the energies between states and tops by a mean 0.02 eV (1% of their mean size) and at most 0.14 eV, in 122 cases, and in r²SCAN+rVV10 by a mean 0.02 eV (1% of their mean size) and at most 0.15 eV, in 122 cases. It didn't repeat the formation energies.", "On lattice sites, a larger slab moved those differences in rev-vdW-DF2 by a mean 0.11 eV (13% of their mean size) and at most 0.53 eV, in 18 cases, and the formation energies by a mean 0.09 eV (5% of their mean size) and at most 0.59 eV, in 20 cases.", "Between the atoms, a larger slab moved those differences in rev-vdW-DF2 by a mean 0.08 eV (4% of their mean size) and at most 0.37 eV, in 9 cases, and the formation energies by a mean 0.05 eV (4% of their mean size) and at most 0.20 eV, in 9 cases.", "With three times the starts, on the same potential, 1 of 119 states and 1 of 15 tops were new or over 0.05 eV lower."], "states": {"on the face": {"mean_formation_energy_eV": {"from": "NH3 less 3/2 H2, in the gas", "rev-vdW-DF2": -0.74, "RPBE": -0.31, "BEEF-vdW": -0.65, "r²SCAN+rVV10": -0.77, "range": "0.46 eV, 74% of their mean size", "signs": "agree"}, "in_rev-vdW-DF2": {"depth_Å": -1.03, "height_over_the_clean_face's_outermost_atoms_Å": 1.05, "nearest_neighbours_Å": {"Al": [1.85, 1.85, 1.87]}, "nearest_other_guest_Å": 3.5, "bader_charge_e": -2.23, "largest_move_of_a_film_atom_Å": 0.87, "strain_energy_of_the_film_without_its_guests_on_the_structures_mesh_eV": 1.25, "wavenumbers_cm-1": "402 550 633", "it_and_its_neighbours_Å": "N 0.00 0.00 1.05; Al 1.59 -0.79 0.55; Al -1.42 -0.62 0.04; Al -0.09 1.80 0.55; N 3.39 -0.88 1.05; N -0.88 3.39 1.05; N -4.27 -4.27 1.05"}}, "shallow": {"energy_over_that_on_the_face_eV": {"rev-vdW-DF2": 0.68, "RPBE": 0.78, "BEEF-vdW": 0.74, "r²SCAN+rVV10": 0.91, "range": "0.23 eV, 30% of their mean size", "signs": "agree"}, "in_rev-vdW-DF2": {"depth_Å": 1.61, "height_over_the_clean_face's_outermost_atoms_Å": -1.46, "nearest_neighbours_Å": {"Al": [1.88, 1.91, 1.92, 1.93]}, "nearest_other_guest_Å": 2.95, "bader_charge_e": -2.36, "largest_move_of_a_film_atom_Å": 0.91, "strain_energy_of_the_film_without_its_guests_on_the_structures_mesh_eV": 1.93, "wavenumbers_cm-1": "489 533 580", "it_and_its_neighbours_Å": "N 0.00 0.00 -1.46; Al -0.87 -1.53 -2.12; Al 0.44 -0.11 0.39; Al -0.84 1.64 -2.00; Al 1.74 0.05 -2.30; N -1.54 4.07 1.24; N 2.27 -0.01 0.72; N -1.00 0.67 1.23"}}, "deep": {"energy_over_that_on_the_face_eV": {"rev-vdW-DF2": 0.57, "RPBE": 0.7, "BEEF-vdW": 0.72, "r²SCAN+rVV10": 0.72, "range": "0.15 eV, 22% of their mean size", "signs": "agree"}, "in_rev-vdW-DF2": {"depth_Å": 3.31, "height_over_the_clean_face's_outermost_atoms_Å": -3.46, "nearest_neighbours_Å": {"Al": [1.89, 1.9, 1.91, 1.91]}, "nearest_other_guest_Å": 4.51, "bader_charge_e": -2.36, "largest_move_of_a_film_atom_Å": 0.86, "strain_energy_of_the_film_without_its_guests_on_the_structures_mesh_eV": 1.25, "wavenumbers_cm-1": "513 519 542", "it_and_its_neighbours_Å": "N 0.00 0.00 -3.46; Al 0.03 -1.47 -4.65; Al 0.03 1.52 -4.60; Al -1.54 0.03 -2.33; Al 1.53 0.05 -2.31; N -0.48 -0.19 1.02; N 3.78 -4.23 1.06; N 0.35 -3.57 1.06"}}}, "barriers": {"rates": "By transition-state theory for one atom, at kT/h over the highest in free energy of the top and the two states, with no tunnelling or count of equivalent paths. Only that atom vibrates, harmonically and as in rev-vdW-DF2, with modes under 50 cm⁻¹ raised to that. At a top it has the two modes across its own motion.", "°C": [200, 300, 400], "from the face to the shallow state": {"route": "PET-MAD's route has 6 saddles, of which DFT tried the highest 4. DFT tried the tops of 2 routes.", "inward": {"barrier_eV": {"rev-vdW-DF2": 1.67, "RPBE": 1.67, "BEEF-vdW": 1.72, "r²SCAN+rVV10": 1.91, "range": "0.24 eV, 14% of their mean size"}, "rev-vdW-DF2_zero_point_change_to_the_top_eV": -0.03, "rev-vdW-DF2_prefactor_at_300_°C_per_s": "7.8e+12", "log10_rate_constant_per_s": {"rev-vdW-DF2": [-4.7, -1.6, 0.6], "RPBE": [-4.6, -1.5, 0.6], "BEEF-vdW": [-5.2, -2.0, 0.3], "r²SCAN+rVV10": [-7.2, -3.7, -1.2], "range": [2.6, 2.2, 1.8]}}, "outward": {"barrier_eV": {"rev-vdW-DF2": 1.0, "RPBE": 0.88, "BEEF-vdW": 0.98, "r²SCAN+rVV10": 1.0, "range": "0.12 eV, 12% of their mean size"}, "rev-vdW-DF2_zero_point_change_to_the_top_eV": -0.03, "rev-vdW-DF2_prefactor_at_300_°C_per_s": "8.2e+12", "log10_rate_constant_per_s": {"rev-vdW-DF2": [2.6, 4.4, 5.7], "RPBE": [3.7, 5.4, 6.5], "BEEF-vdW": [2.7, 4.5, 5.8], "r²SCAN+rVV10": [2.5, 4.4, 5.7], "range": [1.2, 1.0, 0.8]}}, "top_in_rev-vdW-DF2": {"depth_Å": 0.48, "height_over_the_clean_face's_outermost_atoms_Å": -0.65, "nearest_neighbours_Å": {"Al": [1.88, 1.91, 1.92], "Cu": [1.99]}, "nearest_other_guest_Å": 2.72, "bader_charge_e": -2.11, "largest_move_of_a_film_atom_Å": 1.74, "strain_energy_of_the_film_without_its_guests_on_the_structures_mesh_eV": 2.23, "wavenumbers_cm-1": "499 674", "it_and_its_neighbours_Å": "N 0.00 0.00 -0.65; Al -0.79 -0.27 -2.33; Al -1.61 0.26 0.35; Al 0.80 1.24 0.58; Cu 1.28 -1.51 -0.89; N -1.41 -3.69 1.23; N 2.60 0.93 0.98; N -0.84 1.50 1.46"}, "minima_on_its_two_sides_in_rev-vdW-DF2": {"outer": {"is": "with one of the film's atoms moved by over 1.5 Å", "depth_Å": 0.26, "eV_against_the_top_on_the_structures_mesh": -0.05}, "inner": {"is": "shallow", "depth_Å": 1.61, "eV_against_the_top_on_the_structures_mesh": -1.0}}}, "from the shallow state to the deep state": {"route": "PET-MAD's route has 11 saddles, of which DFT tried the highest 4. DFT tried the tops of 2 routes.", "inward": {"no_single_barrier_or_rate": "In rev-vdW-DF2 on the structures' mesh, the route passes a minimum 0.14 eV under this state, at a depth of -0.6 Å, from which it has to climb 1.06 eV. That minimum would hold the atom, and the top's height wouldn't give the time that this way takes.", "top_over_this_state_eV": {"rev-vdW-DF2": 0.94, "RPBE": 0.92, "BEEF-vdW": 1.03, "r²SCAN+rVV10": 0.96, "range": "0.11 eV, 11% of their mean size"}}, "outward": {"barrier_eV": {"rev-vdW-DF2": 1.05, "RPBE": 1.0, "BEEF-vdW": 1.05, "r²SCAN+rVV10": 1.15, "range": "0.15 eV, 14% of their mean size"}, "rev-vdW-DF2_zero_point_change_to_the_top_eV": -0.02, "rev-vdW-DF2_prefactor_at_300_°C_per_s": "8.0e+12", "log10_rate_constant_per_s": {"rev-vdW-DF2": [2.0, 3.9, 5.3], "RPBE": [2.5, 4.3, 5.6], "BEEF-vdW": [1.9, 3.9, 5.3], "r²SCAN+rVV10": [0.9, 3.0, 4.5], "range": [1.6, 1.3, 1.1]}}, "top_in_rev-vdW-DF2": {"depth_Å": 1.65, "height_over_the_clean_face's_outermost_atoms_Å": -1.71, "nearest_neighbours_Å": {"Al": [1.84, 1.86, 1.92, 2.0]}, "nearest_other_guest_Å": 3.0, "bader_charge_e": -2.41, "largest_move_of_a_film_atom_Å": 1.07, "strain_energy_of_the_film_without_its_guests_on_the_structures_mesh_eV": 1.96, "wavenumbers_cm-1": "492 700", "it_and_its_neighbours_Å": "N 0.00 0.00 -1.71; Al 1.75 0.11 -2.28; Al -1.80 0.07 -2.15; Al 0.12 0.80 0.03; Al 0.04 -1.97 -2.02; N -0.65 -0.43 1.19; N 3.72 -4.17 1.23; N 0.26 -3.81 1.22"}, "minima_on_its_two_sides_in_rev-vdW-DF2": {"outer": {"is": "shallow", "depth_Å": 1.13, "eV_against_the_top_on_the_structures_mesh": -0.51}, "inner": {"is": "shallow", "depth_Å": 1.75, "eV_against_the_top_on_the_structures_mesh": -0.08}}}}, "doubts": ["Some of these results are doubtful; see the notes after them."], "notes_on_the_results": {"doubts": ["The shallow state has a whole plane of the film shifted sideways by 0.3 Å, so its energy may depend on the slab's size."]}, "run_times": ["rev-vdW-DF2 single points on a crystal at several volumes in VASP (6 atoms): 532 s on 16 vCPUs (AMD EPYC).", "RPBE single points on a crystal at several volumes in VASP (6 atoms): 125 s on 16 vCPUs (AMD EPYC).", "BEEF-vdW single points on a crystal at several volumes in VASP (6 atoms): 625 s on 16 vCPUs (AMD EPYC).", "r²SCAN+rVV10 single points on a crystal at several volumes in VASP (6 atoms): 693 s on 16 vCPUs (AMD EPYC).", "a search with the learned potential PET-MAD, 9 runs (68 to 72 atoms): 29 to 3,926 s each on 16 vCPUs (AMD EPYC).", "rev-vdW-DF2 relaxation of a slab in VASP, with the learned potential PET-MAD choosing the steps, 24 runs (68 to 72 atoms): 316 to 1,973 s each on 16 vCPUs (AMD EPYC, Intel Xeon).", "rev-vdW-DF2 single point on a slab in VASP, with Bader's charges by critic2, 12 runs (68 to 72 atoms): 384 to 826 s each on 16 vCPUs (AMD EPYC, Intel Xeon).", "RPBE, BEEF-vdW and r²SCAN+rVV10 single points on a slab in VASP, 6 runs (68 to 72 atoms): 1,764 to 3,975 s each on 16 vCPUs (AMD EPYC).", "rev-vdW-DF2 test for spin in VASP (68 atoms): 2,000 s on 16 vCPUs (AMD EPYC).", "rev-vdW-DF2 test for spin, force constants of a guest, and single point without it in VASP, 6 runs (72 atoms): 1,682 to 3,978 s each on 16 vCPUs (AMD EPYC, Intel Xeon).", "rev-vdW-DF2 search for a saddle in VASP, with the learned potential PET-MAD choosing the steps, 10 runs (72 atoms): 885 to 3,821 s each on 16 vCPUs (AMD EPYC, Intel Xeon).", "rev-vdW-DF2 relaxations from a saddle's two sides in VASP, with the learned potential PET-MAD choosing the steps, 2 runs (72 atoms): 2,910 to 5,698 s each on 16 vCPUs (Intel Xeon).", "rev-vdW-DF2 relaxation of a molecule, and its single points in four functionals, in VASP, 2 runs (2 to 4 atoms): 132 to 197 s each on 16 vCPUs (AMD EPYC, Intel Xeon)."]}